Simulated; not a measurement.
{"capacitor": "A film of tetragonal (P4mm) PbTiO₃ (001), 17 cation planes thick, ending in PbO, at the polar bulk's lattice, between VO₂-ended SrVO₃(001) electrodes", "model": "It's a periodic stack at 0 K, which starts as one domain with abrupt, coherent interfaces, though the search may move their outermost anions. One slab of the electrode joins the film's top to the next image's bottom, which shorts the capacitor. The cell's area is 15.0 Å², each plane has 1 of the film's cations, and the electrodes are strained onto it. All but three planes at each face of the film move sideways as one, so in its middle the octahedra can't tilt, nor the film polarise in its plane. Each electrode is centred on the fourfold axis of a simple perovskite's cell, and the stack is held to whatever symmetry it has.", "method": "Plane-wave PAW DFT in VASP 6.6.1 at 520 eV, with 6 irreducible k-points, Gaussian smearing of 0.15 eV and no spin. For each face the learned potential PET-MAD proposed structures, from the registries that keep a simple perovskite's fourfold axis, at one orientation of the electrode. The whole stack's atoms and its third cell vector were then relaxed in r²SCAN+rVV10, with PET-MAD proposing the steps. Every other method is a single point on that structure. A barrier is the distance from the Fermi level to the film's band edge, extrapolated to its outermost cations along the straight line of the electrostatic potential at its middle's atoms, whose slope is the field. In a polar (001) fluorite that line is fitted with a tail from each face, which falls to 31% a plane, so its field is the one that the middle would have without the faces' distortions. r²SCAN+rVV10's edges are those of a crystal that repeats the film's middle, on a Γ-centred mesh and without spin–orbit coupling. Each other method's edges are those, moved by its difference from r²SCAN+rVV10 in the bulk. r²SCAN+rVV10, PBEsol, LDA and RPBE, whose gaps are too small, are each self-consistent in the whole stack. The values with HSE06's edges keep r²SCAN+rVV10's potential and Fermi level in the stack. HSE06's shift of the bulk's edges is calculated with the PAW file Pb_d, and everything else with Pb_d_GW. The polarisation is the Berry phase of the crystal that repeats the middle, and the displacement field adds the electrons' response to the film's field, by PBEsol's optical permittivity. A layer's offset is null where it lacks a fifth or more of the bulk's anions. A contact is a pair within 1.2 times the sum of its covalent radii, and isn't a bond where anions lie between two metals.", "known_errors": "These ideal interfaces miss our marks against measured ones, which are rough, oxidised and full of defects. Our 52 barriers with HSE06's edges are a mean of 0.6 eV (28%) off, counting three that we couldn't calculate as wholly wrong, and their changes between electrodes 0.47 eV (94%), with 71% of signs right. In GaN the Fermi level always came out too near the valence band, by up to 1.2 eV. In our own tests, HSE06 in the whole stack differed from its edges alone by a mean of 0.15 eV, and by up to 0.7 (25%). An electrode twice as thick moved two stacks' barriers by up to 0.07 eV (3%), and Quantum ESPRESSO matched VASP's PBEsol barriers to a mean of 0.01 eV (under 1%). The barriers' changes on switching also miss our mark. Eight are a mean of 0.7 eV (130%) from measured ones, which is worse than guessing no change. SrRuO₃'s screening length on BaTiO₃ is 2.1 and 3.4 times two measured ones. An electrode twice as thick moved two stacks' changes by 0.05 eV (14 and 10%). Faces of nearly the same energy can have very different barriers, and the search can miss a lower one. Between HfO₂, Hf₀.₅Zr₀.₅O₂ and ZrO₂ on one electrode, beyond the usual shift between those films, 30% of the barriers differed by over 0.25 eV (14% of their mean), and the worst by 2.5 eV, which can reverse the change on switching. So such a difference may come from the face that was found, and not from the film or electrode.", "numerical_checks": "The relaxation took 15 DFT points, and left a largest force of 0.010 eV/Å. A single point with spin ended with moments of up to 1.36 µB, on V, and an energy 0.473 eV a cell lower. A finer k-mesh moves PBEsol's barriers by up to 0.084 eV (4.9% of its gap), and the voltage across the film from -0.897 to -0.842 V (by 6%). Spin moves r²SCAN+rVV10's barriers by up to 0.082 eV (4.0% of its gap), and the voltage across the film from -1.068 to -1.167 V (by 9%).", "doubts": ["Some of these results are doubtful; see the notes after them."], "the_film's_bulk": {"lattice": "stress-free", "atoms_in_its_cell": 5, "that_cell's_r²SCAN+rVV10_edges_A": [3.879, 3.879, 4.179], "angles_deg": [90.0, 90.0, 90.0], "gaps_eV": {"r²SCAN+rVV10": 2.04, "PBEsol": 1.7, "LDA": 1.64, "RPBE": 1.78, "TASK": 2.55, "HSE06": 2.94}, "the_polar_phase's_r²SCAN+rVV10_polarisation_across_the_film_uC_per_cm2": 91.8, "its_PBEsol_optical_permittivity": 6.77}, "the_electrodes": {"crystal": "cubic perovskite SrVO₃", "face": "VO₂-ended SrVO₃(001)", "r²SCAN+rVV10_bulk_a_b_c_A": [3.82, 3.82, 3.82], "principal_strains_to_fit_the_film_percent": [1.5, 1.5], "atomic_planes": 7, "atoms_in_its_first_plane": {"V": 1, "O": 2}}, "on_switching": {"about": "The downward state is the upward one inverted. Each electrode keeps one registry in both polarities, but its bonding can change. The effective screening length is ε₀ times the barrier's change over the displacement field's, and is negative where that bonding outweighs the imperfect screening.", "either_electrode": {"electron_barrier_with_the_polarisation_pointing_away_less_towards_it_eV": {"the_methods_agree_in_sign": "yes", "PBEsol_on_a_finer_k-mesh": 0.84, "r²SCAN+rVV10_with_spin": 1.17}}}, "polarised_upwards": {"outcome": "It stays polar, with 77% of the bulk's polarisation across its middle.", "between_the_outermost_cation_planes_A": 32.49, "barriers_at_the_bottom_and_top_eV": {"HSE06's edges on r²SCAN+rVV10's line-up": {"for_electrons": [1.21], "for_holes": [1.67]}, "r²SCAN+rVV10": {"for_electrons": [0.69, -0.38], "for_holes": [1.29, 2.36]}, "PBEsol": {"for_electrons": [0.53, -0.36], "for_holes": [1.1, 2.0]}, "LDA": {"for_electrons": [0.51, -0.36], "for_holes": [1.07, 1.94]}, "RPBE": {"for_electrons": [0.57, -0.36], "for_holes": [1.14, 2.08]}, "PBEsol_on_a_finer_k-mesh": {"for_electrons": [0.56, -0.28], "for_holes": [1.07, 1.91]}, "r²SCAN+rVV10_with_spin": {"for_electrons": [0.77, -0.4], "for_holes": [1.21, 2.38]}}, "r²SCAN+rVV10_in_the_middle": {"upward_polarisation_of_its_structure_at_no_field_uC_per_cm2": 70.8, "upward_displacement_field_uC_per_cm2": 68.8, "strain_across_the_film_percent": -2.6}, "r²SCAN+rVV10_cation_planes_from_the_bottom": {"height_A": [0.0, 1.96, 4.09, 6.03, 8.17, 10.11, 12.24, 14.18, 16.31, 18.25, 20.38, 22.31, 24.45, 26.37, 28.5, 30.4, 32.49], "cations'_offset_above_their_layer's_anions_A": [0.32, 0.26, 0.32, 0.26, 0.33, 0.26, 0.32, 0.26, 0.33, 0.26, 0.33, 0.26, 0.32, 0.25, 0.3, 0.21, 0.24], "that_offset_in_the_bulk_A": [0.47, 0.34, 0.47, 0.34, 0.47, 0.34, 0.47, 0.34, 0.47, 0.34, 0.47, 0.34, 0.47, 0.34, 0.47, 0.34, 0.47], "states_at_the_Fermi_level_per_eV_and_cation": [0.014, 0.014, 0.00055, 0.0004, 2.5e-05, 1.5e-05, 1.3e-05, 6.8e-05, 0.0001, 0.0044, 0.00082, 0.088, 0.0028, 0.34, 0.008, 0.58, 0.034], "cations'_mean_Bader_charge_e": [1.46, 2.3, 1.43, 2.31, 1.43, 2.31, 1.43, 2.31, 1.43, 2.31, 1.43, 2.3, 1.43, 2.3, 1.43, 2.28, 1.43]}, "r²SCAN+rVV10_interfaces": {"bottom": {"outermost_cations_to_the_electrode's_first_plane_A": 2.17, "that_plane's_buckling_A": 0.11, "outermost_non-metals'_heights_beyond_those_cations_A": {"O": [0.32]}, "contacts_from_the_film_to_the_electrode": [{"pair": "O–V", "per_nm2": 6.6, "shortest_and_mean_A": [1.78, 1.78]}, {"pair": "Pb–V", "per_nm2": 26.6, "shortest_and_mean_A": [3.45, 3.45]}, {"pair": "Pb–Sr", "per_nm2": 6.6, "shortest_and_mean_A": [3.98, 3.98]}], "Bader_charge_of_the_electrode's_nearer_half_e_per_nm2": 0.4, "outermost_non-metals'_mean_Bader_charges_e": {"O": -1.14}, "search": "Of 2 structures relaxed on PET-MAD, no other was distinct and low enough to try in DFT."}, "top": {"outermost_cations_to_the_electrode's_first_plane_A": 1.78, "that_plane's_buckling_A": 0.06, "outermost_non-metals'_heights_beyond_those_cations_A": {"O": [-0.24]}, "contacts_from_the_film_to_the_electrode": [{"pair": "O–V", "per_nm2": 6.6, "shortest_and_mean_A": [2.06, 2.06]}, {"pair": "Pb–V", "per_nm2": 26.6, "shortest_and_mean_A": [3.29, 3.29]}, {"pair": "Pb–Sr", "per_nm2": 6.6, "shortest_and_mean_A": [3.74, 3.74]}], "Bader_charge_of_the_electrode's_nearer_half_e_per_nm2": -1.92, "outermost_non-metals'_mean_Bader_charges_e": {"O": -1.24}, "search": "Of 2 structures relaxed on PET-MAD, no other was distinct and low enough to try in DFT."}}, "r²SCAN+rVV10_structure": {"formula": "Pb9O36Ti8V4Sr3", "cell_A": [[3.879, 0.0, 0.0], [0.0, 3.879, 0.0], [0.0, 0.0, 47.809]], "atoms_x_y_z_A": "O 0.00 1.94 -5.96; O 1.94 0.00 -5.96; V 1.94 1.94 -5.92; O 1.94 1.94 -4.07; Sr 0.00 0.00 -3.98; O 0.00 1.94 -2.21; O 1.94 0.00 -2.21; V 1.94 1.94 -2.10; O 1.94 1.94 -0.32; Pb 0.00 0.00 0.00; O 1.94 0.00 1.70; O 0.00 1.94 1.70; Ti 1.94 1.94 1.96; O 1.94 1.94 3.77; Pb 0.00 0.00 4.09; O 1.94 0.00 5.77; O 0.00 1.94 5.77; Ti 1.94 1.94 6.03; O 1.94 1.94 7.84; Pb 0.00 0.00 8.17; O 1.94 0.00 9.85; O 0.00 1.94 9.85; Ti 1.94 1.94 10.11; O 1.94 1.94 11.91; Pb 0.00 0.00 12.24; O 1.94 0.00 13.92; O 0.00 1.94 13.92; Ti 1.94 1.94 14.18; O 1.94 1.94 15.98; Pb 0.00 0.00 16.31; O 1.94 0.00 17.99; O 0.00 1.94 17.99; Ti 1.94 1.94 18.25; O 1.94 1.94 20.05; Pb 0.00 0.00 20.38; O 1.94 0.00 22.06; O 0.00 1.94 22.06; Ti 1.94 1.94 22.31; O 1.94 1.94 24.12; Pb 0.00 0.00 24.45; O 1.94 0.00 26.13; O 0.00 1.94 26.13; Ti 1.94 1.94 26.37; O 1.94 1.94 28.20; Pb 0.00 0.00 28.50; O 1.94 0.00 30.20; O 0.00 1.94 30.20; Ti 1.94 1.94 30.40; O 1.94 1.94 32.25; Pb 0.00 0.00 32.49; O 0.00 1.94 34.25; O 1.94 0.00 34.25; V 1.94 1.94 34.31; O 1.94 1.94 36.17; Sr 0.00 0.00 36.24; O 0.00 1.94 38.06; O 1.94 0.00 38.06; V 1.94 1.94 38.09; O 1.94 1.94 39.95; Sr 0.00 0.00 40.00"}}, "notes_on_the_results": {"doubts": ["In this stack, in r²SCAN+rVV10 a band edge at a face is past the Fermi level, so carriers have spilled into the film. "]}, "run_times": ["r²SCAN+rVV10 relaxation of the film's bulk crystal in VASP (5 atoms): 538 s on 32 vCPUs (AMD EPYC).", "r²SCAN+rVV10, PBEsol, LDA, RPBE, TASK band edges of the film's bulk crystal in VASP (5 atoms): 48 s on 32 vCPUs (AMD EPYC).", "r²SCAN+rVV10, HSE06 band edges of the film's bulk crystal in VASP (5 atoms): 689 s on 32 vCPUs (AMD EPYC).", "r²SCAN+rVV10 Berry phases and PBEsol optical permittivity of the film's bulk crystal in VASP (5 atoms): 880 s on 32 vCPUs (AMD EPYC).", "r²SCAN+rVV10 relaxation of an electrode's bulk crystal in VASP (5 atoms): 609 s on 16 vCPUs (AMD EPYC).", "search for an interface's structure with the learned potential PET-MAD, 2 runs (35 atoms): 32 to 35 s each on 8 vCPUs (AMD EPYC, Intel Xeon).", "first relaxation of a capacitor with the learned potential PET-MAD (60 atoms): 48 s on 8 vCPUs (AMD EPYC).", "r²SCAN+rVV10 relaxation of a capacitor in VASP, with steps from PET-MAD, 2 runs (60 atoms): 1,519 to 2,552 s each on 32 vCPUs (AMD EPYC).", "r²SCAN+rVV10 single point of a capacitor in VASP, with Bader charges by critic2, 2 runs (60 atoms): 428 to 554 s each on 32 vCPUs (AMD EPYC).", "PBEsol, LDA, RPBE single points of a capacitor in VASP (60 atoms): 399 s on 32 vCPUs (AMD EPYC).", "PBEsol single point of a capacitor in VASP (60 atoms): 520 s on 32 vCPUs (Intel Xeon).", "r²SCAN+rVV10 single point of a capacitor with spin in VASP (60 atoms): 1,080 s on 32 vCPUs (AMD EPYC).", "single points of a capacitor in VASP, with no result: 713 s on 32 vCPUs (AMD EPYC).", "r²SCAN+rVV10 band edges and Berry phase of a crystal that repeats the film's middle in VASP (5 atoms): 119 s on 32 vCPUs (Intel Xeon)."]}